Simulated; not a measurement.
{"fragment": "CH3C(C)(CH3)NH2", "formula": "C4H8N", "face": "Ru(0001)", "about": "Part of a network of reactions for the thermal atomic layer deposition of Ru on itself. The slab was cut from the crystal at rev-vdW-DF2's lattice (a = 2.711, c = 4.276 Å), and is 6.4 Å thick, with its lowest 50% of atoms held. In rev-vdW-DF2's tests of this slab with Cl, CO and an adatom, a finer k-mesh than the energies' moved an energy of adsorption by up to 0.01 eV (0.5%), a wider cell (where the site was the same) by 0.01 eV (0.6%), and more held layers by 0.07 eV (3.3%), where the percentages are of those energies' mean size.", "method": "Plane-wave PAW DFT. rev-vdW-DF2 made the structures and vibrations, from starts that learned potentials proposed, and r²SCAN+rVV10, optB88-vdW and RPBE are single points on those structures. optB88-vdW is close kin to rev-vdW-DF2, so their agreement shows little, and RPBE has no dispersion, so it binds large fragments too weakly. A star marks what is adsorbed. Each fragment is alone in its cell on a clean face, where a film that grows is crowded and rough. Energies are electronic, with no zero-point energy unless they say so. The slab is Ru64, with its lowest 32 atoms held, in a cell of 1.02 nm² by 25 Å, with a dipole correction. Its k-mesh is 2×2 shifted for structures and 3×3 shifted for energies, which are extrapolated from a Gaussian smearing of 0.2 eV. Each energy had a search for lower electronic states. rev-vdW-DF2's also tested for a magnet, and the other methods have spin only where it found one. Free molecules and solids were relaxed in rev-vdW-DF2 too, in cells and meshes of their own, and each method has one cutoff for them and the slab. Atoms count as bonded within 1.22 times the sum of their covalent radii plus 0.1 Å, and hollows of different stacking aren't told apart. Wavenumbers are with the slab held still, so by the reduced mass the stretch of a bond to one of its atoms is too low, by up to about half where that atom is much the lighter.", "search": "The learned potential PET-MAD relaxed 112 starts, which were made by docking it at random sites. It then tried 96 changes to the lowest. Another learned potential relaxed 144 more starts. DFT relaxed 3 of the proposed structures.", "known_errors": ["Against 9 binding energies of H, O and small molecules on Ru, Rh and Ir, derived from measurements, the mean absolute error was 0.33 eV (29% of the mean size) in rev-vdW-DF2, 0.49 (43%) in r²SCAN+rVV10, 0.33 (29%) in optB88-vdW and 0.29 (25%) in RPBE. In rev-vdW-DF2, all of them were too strong. RPBE's error is mostly that of NH₃ and two alkanes, which it binds too weakly or not at all. In rev-vdW-DF2, 7 differences between them of over 0.2 eV (0.61 on average) were 25% off, and 100% had the right sign. So rev-vdW-DF2 missed our pass mark (0.2 eV and 25%, with differences under 50% off and 85% right in sign). Trends between faces are barely tested. No measured case had a halogen, a precursor or a large ligand, or was on Mo or a compound.", "A random 75 early fragments were searched again, about three times as hard and from another seed. In rev-vdW-DF2 that found a state over 0.1 eV lower (3% of a mean formation energy) in 6 of them, by at most 0.8 eV. The larger ones among them had had about 50 to 65 starts on PET-MAD, where later ones have 112."], "first_starts_that_became_something_else_on_PET-MAD": {"cyclo[C(CH3)(NH2)CH2CH]*": 2, "CH3CC(CH3)NH2*": 2, "cyclo[C(CH3)2CNH2]*": 1}, "formation_energy_eV": {"reaction": "4 CH4(g) + NH3(g) → CH3C(C)(CH3)NH2* + 5.5 H2(g)", "rev-vdW-DF2": 1.82, "r²SCAN+rVV10": 2.04, "optB88-vdW": 1.87, "RPBE": 3.74, "range": "1.92 eV, 81% of their mean size (0.22 eV without RPBE)", "signs": "agree"}, "in_rev-vdW-DF2": {"bonded": "C to 3 Ru; N to 1 Ru", "bonds_to_the_slab_Å": {"C1–Ru(s)": [1.99, 1.99, 2.08], "N11–Ru(s)": [2.2]}, "own_bonds_Å": {"C1–C2": 1.52, "C2–C3": 1.53, "C2–C7": 1.53, "C2–N11": 1.51}, "bader_charge_e": -0.34, "bader_charges_e": {"C1": -0.53, "C2": 0.32, "C3": 0.01, "C7": 0.01, "N11": -0.97}, "work_function_eV": {"clean": 5.3, "with_it": 4.16}, "d_band_centre_of_the_bonded_atoms_when_clean_eV": -1.46, "largest_move_of_a_slab_atom_Å": 0.16, "wavenumbers_cm-1": "60 92 114 226 229 249 280 338 388 394 511 544 560 601 773 892 918 934 967 980 1019 1138 1187 1246 1344 1364 1415 1425 1434 1446 1545 2922 2925 2991 2993 3017 3022 3334 3422", "poses_and_their_eV_above_it_on_the_structures_mesh": [["C to 3 Ru; N to 1 Ru", 0.0], ["C to 3 Ru; N to 1 Ru", 0.24]], "structure_Å": "C1 0.00 0.00 1.24; C2 0.00 0.54 2.66; C3 -1.25 0.16 3.45; H4 -1.29 -0.93 3.57; H5 -2.16 0.47 2.91; H6 -1.24 0.63 4.45; C7 1.27 0.20 3.44; H8 2.16 0.53 2.89; H9 1.35 -0.89 3.56; H10 1.25 0.66 4.43; N11 -0.02 2.02 2.33; H12 -0.87 2.49 2.65; H13 0.80 2.52 2.67; Ru(s) -1.44 -0.72 0.07; Ru(s) 1.43 -0.72 0.06; Ru(s) 0.00 1.77 0.14"}, "run_times": ["a search for a fragment's poses with the learned potential PET-MAD (77 atoms): 500 s on 16 vCPUs (AMD EPYC).", "relaxations with a learned potential, and not DFT (77 atoms): 22 s on one shared H100.", "rev-vdW-DF2 relaxation of a slab, 4 runs (64 to 77 atoms): 29 to 166 s each on 16 vCPUs (AMD EPYC).", "rev-vdW-DF2 single point on a slab, with a search for lower electronic states, 3 runs (64 to 77 atoms): 18 to 319 s each on 16 vCPUs (AMD EPYC).", "r²SCAN+rVV10 single point on a slab, with a search for lower electronic states, 2 runs (64 to 77 atoms): 115 to 200 s each on 16 vCPUs (AMD EPYC).", "optB88-vdW single point on a slab, with a search for lower electronic states, 2 runs (64 to 77 atoms): 35 to 67 s each on 16 vCPUs (AMD EPYC).", "RPBE single point on a slab, with a search for lower electronic states, 2 runs (64 to 77 atoms): 31 to 58 s each on 16 vCPUs (AMD EPYC).", "rev-vdW-DF2 force constants of an adsorbate by finite differences in the DFT code, 3 runs (77 atoms): 425 to 478 s each on 16 vCPUs (AMD EPYC)."]}